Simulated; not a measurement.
{"formula": "As2Te1.889Se1.111", "space_group": "C2/m", "property": "random alloy", "of": {"alloy": "As2(Te1-xSex)3", "x": 0.37}, "method": {"name": "r²SCAN+rVV10 on a special quasirandom cell of 90 atoms, at 0 K and without the entropy of mixing; the gap is HSE06's without spin–orbit coupling, self-consistent on one k-point, plus what a dense mesh adds in the end members, and with degenerate band edges averaged", "program": "The DFT code, and icet 4.0 for the arrangement", "known_error": "In our tests on 27 semiconductors to which it gave under 1 eV, HSE06 missed the measured gap by 0.2 eV on average; in 15 alloys, mostly of tetrahedral semiconductors, its bowing was 0.2 eV off on average."}, "notes": ["A point with no name holds a band edge of an end member, and in the alloy may lie on a valley's slope.", "The gap with spin–orbit coupling is HSE06's, less the 0.03 eV that the coupling takes from the end members' gaps in r²SCAN+rVV10, in proportion.", "Se is spread evenly over 3 kinds of site, though real atoms may prefer one.", "The formation energy is relative to grey As, trigonal Te and trigonal Se.", "Coordinates of k are in the reciprocal axes of the conventional cell."], "structure": {"cell": {"a": 14.346, "b": 3.911, "c": 9.872, "beta": 94.29}, "sites": [["As", "4i", 0.117, 0, 0.435], ["As", "4i", 0.2944, 0, 0.8603], [{"Te": 0.63, "Se": 0.37}, "4i", 0.1302, 0, 0.9693], [{"Te": 0.63, "Se": 0.37}, "4i", 0.2766, 0, 0.334], [{"Te": 0.63, "Se": 0.37}, "4i", 0.4645, 0, 0.7113]], "relaxed_in": "r²SCAN+rVV10", "starting_structure": "one between the relaxed As2Te3 and As2Se3, both begun in the structure of As2Te3, which is a measured one from the Crystallography Open Database"}, "values": {"band_gap_eV": 0.8, "band_gap_with_spin_orbit_eV": 0.77, "gap_type": "indirect", "valence_top_at": "near k = (1, 0.19, 0)", "conduction_bottom_at": "zone-boundary point k = (1, 0, −0.5)", "least_direct_gap_eV": 0.97, "gaps_to_the_conduction_edge_at_other_points_eV": {"near k = (0.62, 0, −0.49)": 0.84, "near k = (0.03, 0, 0.31)": 0.85, "near k = (0.26, 0, −0.47)": 0.91, "zone-boundary point k = (1, 0, 0)": 0.99}, "bowing_at_this_x_eV": 0.34, "end_members_gaps_in_this_structure_eV": {"As2Te3": 0.76, "As2Se3": 1.07}, "mixing_energy_meV_per_atom": 9.0, "interaction_parameter_eV_per_shared_site": 0.065, "formation_energy_eV_per_atom": -0.041, "density_g_per_cm3": 5.76, "volume_Å3_per_atom": 27.62, "volume_above_vegards_law_percent": 1.1}, "ground_state": {"method": "r²SCAN+rVV10", "program": "dft", "energy_above_hull_meV_per_atom": 14}, "notes_on_the_results": {"notes": ["Among measured and predicted phases the hull is of As2Te3 (C2/m) and As2Se3 (P2_1/c), and lies 5 meV per atom below the end members in this structure, from which the mixing energy is taken.", "The structure is the supercell's average, in As2Te3's symmetry, and the atoms lie up to 0.21 Å from its sites. A learned potential took the relaxation's first steps, and DFT finished it."]}, "run_times": {"this_property": ["r²SCAN+rVV10 single point, 3 runs (10 atoms): from 8 s (36 k-points, spin-polarised) to 34 s (40 k-points, spin-polarised) on 4 vCPUs, summing to 59 s.", "r²SCAN+rVV10 relaxation, 2 runs (10 atoms): 13 s (120 k-points, 6 steps) and 37 s (81 k-points, 10 steps) on 16 vCPUs (AMD EPYC).", "r²SCAN+rVV10 relaxation (10 atoms, 40 k-points, 7 steps): 20 s on 4 vCPUs (Intel Xeon Gold 6455B).", "r²SCAN+rVV10 single point with band energies, 4 runs (10 atoms, 96 k-points): from 14 s (bands at 26 k-points) to 33 s (bands at 70 k-points) on 4 vCPUs, summing to 92 s.", "r²SCAN+rVV10+SOC single point with band energies, 2 runs (10 atoms, 48 k-points): 3 s (bands at 14 k-points) and 4 s (with a search for the band edges over many further k-points) on one H100 GPU.", "The learned potential PET-MAD, first guess at the structure, which DFT may not use (10 atoms): 13 s on 4 vCPUs (AMD EPYC).", "r²SCAN+rVV10 single point, 4 runs (10 atoms): from 12 s (72 k-points) to 20 s (40 k-points, spin-polarised) on 4 vCPUs (AMD EPYC), summing to 65 s.", "r²SCAN+rVV10 relaxation, 5 runs: from 9 s (10 atoms, 160 k-points, 2 steps) to 4.7 min (90 atoms, 2×2×2 k-mesh, 9 steps) on 16 vCPUs (AMD EPYC), summing to 5.6 min.", "r²SCAN+rVV10 single point with band energies, 4 runs: from 6 s (10 atoms, 108 k-points, bands at 35 k-points) to 2.1 min (90 atoms, 1 k-point, bands at 11 k-points) on 16 vCPUs, summing to 2.5 min.", "r²SCAN+rVV10 single point with band energies, 2 runs (10 atoms, 9 k-points, bands at 9 k-points): 8 to 9 s each on 4 vCPUs (AMD EPYC).", "The learned potential PET-MAD, relaxations of the shaken end members, with the choice of their supercell (90 atoms): 55 s on 4 vCPUs (AMD EPYC).", "HSE06 single point with band energies, 4 runs (10 atoms, bands at 9 k-points): from 33 s (60 k-points) to 44 s (9 k-points) on 16 vCPUs (AMD EPYC), summing to 2.7 min.", "icet and the learned potential PET-MAD, search for a special quasirandom structure, and its relaxation to start DFT from (90 atoms): 51 s on 4 vCPUs (Intel Xeon).", "r²SCAN+rVV10+SOC single point with band energies, 2 runs (10 atoms, 9 k-points, bands at 9 k-points): 10 s each on 16 vCPUs (AMD EPYC).", "HSE06 single point with unfolded bands (90 atoms, 1 k-point, bands at 8 k-points): 3.2 h on 32 vCPUs (AMD EPYC).", "Together these used 107 vCPU-hours and 7 s of an H100.", "Of these, the runs added for a random alloy's supercell (methods run: r²SCAN+rVV10, a learned potential, HSE06, r²SCAN+rVV10+SOC) used 107 vCPU-hours.", "A calculation may also rest on runs that weren't added for it.", "Its runs, timed or not, include those on its pure end members."]}}